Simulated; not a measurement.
{"formula": "SrRhGe2", "space_group": "Cmcm", "property": "orbital make-up of the electronic states", "method": {"name": "r²SCAN, with Löwdin's projections of the states", "program": "our DFT code", "known_error": "In our tests on 61 crystals, our DFT code and VASP agreed within 0.05 eV on a centre and 1 point on a share nine times in ten, but another choice of orbitals often changes a share by 10 to 60% of itself, and typically moves a centre by 0.1 eV, or by 0.3 for an early metal's d and 0.7 for a metal's p."}, "notes": ["Our DFT code projects the states on free atoms' orbitals, made orthogonal by Löwdin's method, and our own script averages over energy, so counts and shares are approximate.", "A shell's centre is the mean energy of the middle 80% of its filled states, over all its element's atoms, and its marks are the means around their 10% and 90% points. Its count includes its share of the bonds, so a formally empty shell has one too.", "Energies are from the Fermi level, and states are counted down to −12 eV, or −17 for Ge 4s and Ge 4p. A shell may have gaps between its marks, so its centre is a mean and needn't be a level. Weight in a distant band can pull a mark far out, and the centre too.", "Densities of states are of both spins, and are converged to about 5%, except beside narrow peaks and in dips. Those at the Fermi level are averaged over about 0.1 eV, so beside a steep edge they take in its tail.", "The rest of the states lies in shells that aren't named, such as most elements' outer s, or in no orbital, as between the atoms. Most metals' empty p shells aren't projected on, so their neighbours' counts and shares take in part of that weight.", "The empty d shell of Sr is projected on for the shares, and not for the counts.", "The d shell of Sr is wide enough to take in part of the neighbours' states, so its weight at the Fermi level can be too high."], "structure": {"cell": {"a": 4.534, "b": 17.499, "c": 4.26}, "sites": [["Sr", "4c", 0, 0.1056, 0.25], ["Rh", "4c", 0, 0.3181, 0.25], ["Ge", "4c", 0, 0.4578, 0.25], ["Ge", "4c", 0, 0.7524, 0.25]], "relaxed_in": "r²SCAN", "starting_structure": "a calculated one from the Alexandria database"}, "values": {"filled_shells": {"Rh 4d": {"electrons_per_atom": 8.5, "centre_eV": -2.69, "lower_mark_eV": -4.6, "upper_mark_eV": -1.1}, "Ge 4s": {"electrons_per_atom": 1.5, "centre_eV": -8.76, "lower_mark_eV": -10.5, "upper_mark_eV": -4.1}, "Ge 4p": {"electrons_per_atom": 3.0, "centre_eV": -2.89, "lower_mark_eV": -6.2, "upper_mark_eV": -0.6}}, "states_at_the_fermi_level_per_eV_per_atom": 0.45, "mean_states_per_eV_per_atom_in_ranges_from_the_fermi_level": {"−1.5 to 0 eV": 0.57, "−0.3 to 0 eV": 0.48, "0 to 0.3 eV": 0.42, "0 to 1.5 eV": 0.41}, "shares_at_the_fermi_level_percent": {"Ge 4p": 43, "Rh 4d": 27, "Sr 4d": 20, "Ge 4s": 5, "the rest": 5}, "states_at_the_fermi_level_per_eV_per_atom_of_its_element": {"Sr 4d": 0.36, "Rh 4d": 0.48, "Ge 4s": 0.046, "Ge 4p": 0.39}}, "ground_state": {"method": "r²SCAN", "program": "our DFT code", "energy_above_hull_meV_per_atom": 49, "magnetic_order": "none"}, "notes_on_the_results": {"notes": ["Within 1.5 eV of the Fermi level the density of states, per eV and atom and averaged over about 0.1 eV, is highest (0.72) at −1.30 eV. Within 1.5 eV of the Fermi level it is lowest (0.30) at +1.30 eV."]}, "run_times": {"this_property": ["Our DFT code, r²SCAN single point with density of states, 2 runs (8 atoms, 8×8×8 k-mesh, 3,600-point k-mesh for the density of states): 38 to 41 s each on 16 vCPUs (AMD EPYC).", "Of these, the runs added for the analysis of the shells (methods run: r²SCAN) used 11 vCPU-minutes.", "Of these, the runs added for the analysis of the Fermi level (methods run: r²SCAN) used 10 vCPU-minutes.", "A calculation may also rest on runs that weren't added for it."]}}